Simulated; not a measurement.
{"formula": "CaTiSiO5", "space_group": "C2/c", "property": "point defect", "of": {"defect": "interstitial H"}, "method": {"name": "r²SCAN supercell at one k-point, searched from several starting structures in PBEsol, corrected for its size, and set against HSE06's band edges", "program": "VASP 6.6.1, with our DFT code for the band edges and the permittivity, and pydefect 0.10.1 for the correction"}, "notes": ["Charges from +1 to −1 were calculated, in a supercell of 80 atoms whose images lie 9.9 Å apart. There, at one mean-value k-point, away from Γ, VASP relaxed eleven defect structures with PBEsol, and then, with r²SCAN, the best at each charge that the defect held. A relaxation stops, often at its first step in the second functional, once it is predicted to gain under 4 meV more in the first or 8 meV in the second, and that gain is counted. One that runs out of steps may have up to 50 meV left. The size correction (after Kumagai and Oba) uses a static permittivity of 13 to 191 by axis.", "Only its likeliest places were calculated, so a lower one may have been missed. Only the nearest neighbours are listed, so longer bonds may be left out. In such a compound of Ti, HSE06's gap may be too wide as well as too narrow, and the levels' depths err with it. The edges' error also passes into the formation energies of charged states, and of those with a shallow or localised carrier.", "The remaining notes are on the crystal's structure and ground state.", "A measured crystal that otherwise matches it is reported with a distortion to a lower symmetry, which the calculated one lacks.", "In a wide-gap oxide of Ti, V, Nb, Ta, Mo or W, the gap in r²SCAN is typically 0 to 15% below the measured edge of absorption, by our tests."], "structure": {"cell": {"a": 6.574, "b": 8.697, "c": 7.038, "beta": 113.81}, "sites": [["Ca", "4e", 0, 0.3296, 0.25], ["Ti", "4a", 0, 0, 0], ["Si", "4e", 0, 0.681, 0.25], ["O", "4e", 0, 0.0702, 0.25], ["O", "8f", 0.1013, 0.2125, 0.6169], ["O", "8f", 0.1853, 0.4352, 0.9102]], "relaxed_in": "r²SCAN", "starting_structure": "a calculated one from the Materials Project"}, "values": {"host_band_gap_eV": 4.69, "stable_charges": [1, 0], "further_charges_may_be_stable": true, "transition_levels": [{"charges": "+1/0", "above_valence_band_eV": 3.89, "below_conduction_band_eV": 0.8, "kind": "electron localised at the defect"}], "formation_energy_with_fermi_level_at_valence_band_top_eV": {"+1": -2.53, "0": 1.36, "-1": 6.74}, "formation_energy_with_fermi_level_in_mid_gap_eV": -0.19, "growth_for_these_energies": {"favours_the_defect": "most", "chemical_potentials_from_elements_at_0_K_eV": {"H": -0.71}, "in_equilibrium_with": ["H₂ gas at 1000 K and 1 bar"]}, "unpaired_electrons": {"+1": 0, "0": 1}, "capture_of_a_carrier": {"charge_before": 0, "captures": "hole", "zero_phonon_line_eV": 3.89, "relaxation_energy_eV": 0.96, "mean_phonon_energy_meV": 94, "huang_rhys_factor": 10.3, "classical_barrier_to_nonradiative_capture_eV": 2.23, "emission_peak_if_radiative_eV": 2.93, "emission_width_at_300_K_eV": 0.72}}, "ground_state": {"method": "r²SCAN", "program": "our DFT code", "energy_above_hull_meV_per_atom": 0, "magnetic_order": "none"}, "notes_on_the_results": {"notes": ["Aligned by the mean electrostatic potential, HSE06's valence-band top lies 0.75 eV below r²SCAN's, and its conduction-band bottom 0.48 eV above r²SCAN's, whose gap is 3.46 eV with the supercell's settings. Unless it is said below, a deep level stays put while those edges move, so its depth changes by that edge's shift.", "At the level (+1/0) the electron is localised on a single Ti (one with 6 O neighbours). Its energy is taken from the orbital that it fills, in the distorted cell with that orbital empty, since r²SCAN would spread it out, and moves with the conduction-band bottom from r²SCAN to HSE06. It isn't known whether the defect can turn negative, since no starting structure put a second electron into the first one's distortion.", "At a charge of +1, it has 1 O at 0.98 Å. At a charge of 0 the defect has the localised electron. 89% of its orbital is on one Ti. The Ti's 6 bonds to O, of 1.76 to 2.03 Å, change by between −0.01 and +0.11 Å.", "At a charge of −1 it or the atoms near it can rearrange, but the best such structure that was found misses being stable by 0.69 eV where it comes nearest: it has 1 Ti at 1.69 Å and 1 Ca at 2.11 Å.", "At a charge of 0 the defect can capture a hole from the valence-band top, which frees 3.89 eV. The atoms then move, by 1.8 amu^½ Å in mass-weighted distance, and give 0.96 eV to phonons, so the emission peaks at 2.93 eV. Of that relaxation, 0.40 eV is the correction for the cell's size, mostly for the ions' polarisation beyond it. The motion and its forces are only those within the cell. By the forces that set off that motion, the phonons' mean energy is 94 meV, and so the Huang–Rhys factor is 10. That makes the band 0.71 eV wide at half its height in the cold, and 0.72 eV at 300 K. The two states' parabolas cross 2.2 eV up, which is the classical barrier to capture without light. Any error in HSE06's gap passes into these energies. Stiff modes rule the phonons' mean energy, so the Huang–Rhys factor is a lower bound. The hole is taken from its band's edge, though by this method it first traps itself in this crystal, by 0.99 eV, which would lower the zero-phonon line by as much. In our tests in GaN, this method's emission peaks were 0.15 to 0.9 eV too low.", "By this method an electron also traps itself in the perfect crystal, by 0.60 eV, so no more than the rest of its depth binds it to the defect.", "H₂ is taken as no richer than at 1000 K and 1 bar, and all else is at 0 K. Steam and hydrogen's other gaseous compounds are counted only as solids at 0 K, so in a crystal that hydrogen reduces easily the true formation energy is higher. With the Fermi level less than 2.53 eV above the valence-band top its energy is below zero, so it would form until it had pushed the Fermi level back."], "on_the_method": {"known_error": "This sort of defect wasn't checked systematically, but donors' levels deeper than 0.1 eV were 0.4 eV from measured ones on average, and anion vacancies' 0.6 eV; formation energies were 0.5 eV off for Schottky and Frenkel pairs, nearly all in halides, and a like calculation of neutral oxygen vacancies was 0.8 eV off."}}, "run_times": {"this_property": ["Our DFT code, r²SCAN single point (16 atoms, 48 k-points): 8 s on 4 vCPUs (AMD EPYC).", "Our DFT code, HSE06 single point with band energies (16 atoms, 30 k-points, bands at 5 k-points): 61 s on 16 vCPUs (AMD EPYC).", "Our DFT code, r²SCAN single point with band energies (16 atoms, 120 k-points, bands at 4 k-points): 12 s on 4 vCPUs (AMD EPYC).", "Our DFT code, r²SCAN DFPT Γ-point phonons, permittivity and Born charges with their ground state (16 atoms, 48 k-points, further k-points of its own for the field's response): 27 s on 16 vCPUs (AMD EPYC).", "Our DFT code, r²SCAN DFPT Γ-point phonons with their ground state (16 atoms, 245 k-points): 56 s on 16 vCPUs (AMD EPYC).", "pydefect, finite-size charge corrections, 18 runs: 2 to 5 s each on 4 vCPUs (AMD EPYC), summing to 66 s.", "Its runs, timed or not, include those on the perfect crystal, and any on an element, but not those behind its hull of competing phases."]}}